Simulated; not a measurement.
{"formula": "Ba3Er2Cu2PtO10", "space_group": "C2/m", "property": "Bader charges", "method": {"name": "r²SCAN+U (U = 3 eV on Cu), with Bader's analysis of the density", "program": "our DFT code", "known_error": "In our tests on ten compounds of lanthanides with 4f in the core, our DFT code's charge on the lanthanide was 0.03 to 0.08 e higher than VASP's, and no other element's differed by more."}, "notes": ["Sites are numbered by element in the order of the structure's list, and are given only where an element's atoms differ by 0.05 e or more.", "A Bader charge is not an oxidation state: in a salt it's usually smaller, and in an alloy it also counts how the atoms share the space.", "Our own script averages the atoms' charges, and gives any maximum of the density on a bond between two like atoms of a non-metal or metalloid to those atoms.", "The values leave out spin–orbit coupling.", "The remaining notes are on the crystal's structure and ground state.", "Er is calculated as trivalent, with its 4f electrons held in the core, so their moment and levels are left out. Its PAW file is pslibrary's, regenerated with an added f projector that was set by agreement with VASP.", "The ground state's band edges weren't searched for again with spin–orbit coupling, so its gap with that may be too wide. VASP's runs for spin–orbit coupling didn't start from the ground state's filling of the orbitals, and with a U they may have ended in others.", "In our tests on ten oxides and oxychlorides of divalent Cu, the gap in r²SCAN with a U missed measured ones by 0.4 eV on average, and was from 1.0 too narrow to 0.4 too wide.", "With spin–orbit coupling a gap in r²SCAN+U is usually too narrow, so it needn't be nearer the real one than the gap without.", "The ground state's values with spin–orbit coupling are our DFT code's without it, plus the changes that VASP finds in r²SCAN+U, since our DFT code can't add it with our PAW files that hold 4f electrons in the core.", "r²SCAN+U can choose the wrong magnetic order, or give one to a crystal that really has none.", "Where Cu is beyond divalent, the gap and the moments can be false: r²SCAN with a U gave both to LaCuO₃, whose films are paramagnetic metals (Wang et al., arXiv:2504.07369, 2025)."], "structure": {"cell": {"a": 12.441, "b": 5.803, "c": 7.352, "beta": 105.78}, "sites": [["Ba", "2a", 0, 0, 0], ["Ba", "4i", 0.1525, 0, 0.5391], ["Er", "4i", 0.3104, 0, 0.1255], ["Cu", "4i", 0.4094, 0, 0.7979], ["Pt", "2d", 0, 0.5, 0.5], ["O", "4i", 0.3329, 0, 0.4505], ["O", "8j", 0.0189, 0.2806, 0.7208], ["O", "8j", 0.1841, 0.271, 0.1261]], "relaxed_in": "r²SCAN+U (U = 3 eV on Cu)", "starting_structure": "a calculated one from the Materials Project"}, "values": {"mean_charges_e": {"Ba": 1.58, "Er": 2.16, "Cu": 1.05, "Pt": 1.45, "O": -1.26}, "charges_of_unlike_sites_e": {"O1": -1.24, "O2": -1.19, "O3": -1.35}, "mean_basin_volumes_Å3": {"Ba": 22.5, "Er": 12.7, "Cu": 10.4, "Pt": 11.8, "O": 13.0}}, "ground_state": {"method": "r²SCAN+U", "program": "our DFT code", "energy_above_hull_meV_per_atom": 0, "magnetic_order_without_4f_moments": "antiferromagnetic"}, "run_times": {"this_property": ["Our DFT code, r²SCAN+U single point with Bader charges (18 atoms, 180 k-points, spin-polarised): 69 s on 16 vCPUs (AMD EPYC)."]}}